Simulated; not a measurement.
{"series": "Ions by the loss of Cl from IrF₄₋ₙClₙ, in the gas", "what_changes": "the number of F ligands that Cl replaces, n", "about": "These values are gathered from the members' own records, and the series may have further members that aren't given here. A pair of members is compared in the methods that have both. The methods disagree on it if two put it in opposite orders, each by more than any stated margin, and it's otherwise too close to tell if one is within that margin. Signs are counted likewise. A percentage is null where the mean size is within the margin. Agreement between methods doesn't show that they're right.", "quantities": [{"quantity": "the threshold at 0 K of dissociative attachment, with the electron on what is lost, in eV", "methods_and_checks": ["A threshold is the least energy that an electron has to bring for the parts at rest, with no barrier or resonance calculated, and a negative one means that the step gives out energy. Single points in PySCF, in a triple-zeta basis with diffuse functions (quadruple zeta for CCSD(T)), on ωB97X-D3(BJ) structures, with a shared spin–orbit shift and, unless the value is vertical, zero-point energy. A member may never have been made. Each ion has the lowest form that any start reached. Other isomers weren't searched for, and may lie lower. Thresholds of attachment aren't checked against measurements."], "members": [{"member": "e⁻ + IrF3Cl → IrF3 + Cl⁻", "ωB97M-V": -0.81, "PBE0-D3(BJ)": -0.51, "r²SCAN-D4": -0.22, "B2GP-PLYP-D3(BJ)": -0.62, "CCSD(T)": -0.69}, {"member": "e⁻ + IrF2Cl2 → IrF2Cl + Cl⁻", "ωB97M-V": -1.18, "PBE0-D3(BJ)": -0.85, "r²SCAN-D4": -0.54, "B2GP-PLYP-D3(BJ)": -0.97, "CCSD(T)": -1.06}, {"member": "e⁻ + IrFCl3 → IrFCl2 + Cl⁻", "ωB97M-V": -1.32, "PBE0-D3(BJ)": -1.0, "r²SCAN-D4": -0.72, "B2GP-PLYP-D3(BJ)": -1.08, "CCSD(T)": -1.19}, {"member": "e⁻ + IrCl4 → IrCl3 + Cl⁻", "ωB97M-V": -1.5, "PBE0-D3(BJ)": -1.17, "r²SCAN-D4": -0.94, "B2GP-PLYP-D3(BJ)": -1.25, "CCSD(T)": -1.36}], "agreement": {"margin": 0.05, "all methods": {"on_each_member's_sign": {"agree": 4, "disagree": 0}, "on_each_pair's_order": {"agree": 6, "disagree": 0}}, "PBE0-D3(BJ) against ωB97M-V": {"on_each_member's_sign": {"agree": 4, "disagree": 0}, "on_each_pair's_order": {"agree": 6, "disagree": 0}, "mean_difference": 0.32, "mean_absolute_difference_as_percent_of_the_mean_size": 26.6, "mean_absolute_difference_in_changes_between_members_as_percent_of_their_mean_size": 4.5}, "r²SCAN-D4 against ωB97M-V": {"on_each_member's_sign": {"agree": 4, "disagree": 0}, "on_each_pair's_order": {"agree": 6, "disagree": 0}, "mean_difference": 0.598, "mean_absolute_difference_as_percent_of_the_mean_size": 49.7, "mean_absolute_difference_in_changes_between_members_as_percent_of_their_mean_size": 11.3}, "B2GP-PLYP-D3(BJ) against ωB97M-V": {"on_each_member's_sign": {"agree": 4, "disagree": 0}, "on_each_pair's_order": {"agree": 6, "disagree": 0}, "mean_difference": 0.223, "mean_absolute_difference_as_percent_of_the_mean_size": 18.5, "mean_absolute_difference_in_changes_between_members_as_percent_of_their_mean_size": 9.5}, "CCSD(T) against ωB97M-V": {"on_each_member's_sign": {"agree": 4, "disagree": 0}, "on_each_pair's_order": {"agree": 6, "disagree": 0}, "mean_difference": 0.128, "mean_absolute_difference_as_percent_of_the_mean_size": 10.6, "mean_absolute_difference_in_changes_between_members_as_percent_of_their_mean_size": 3.2}}}, {"quantity": "the threshold at 0 K of dissociative ionisation, in eV", "methods_and_checks": ["A threshold is the least energy that an electron has to bring for the parts at rest, with no barrier or resonance calculated, and a negative one means that the step gives out energy. Single points in PySCF, in a triple-zeta basis with diffuse functions (quadruple zeta for CCSD(T)), on ωB97X-D3(BJ) structures, with a shared spin–orbit shift and, unless the value is vertical, zero-point energy. A member may never have been made. Each ion has the lowest form that any start reached. Other isomers weren't searched for, and may lie lower. The check that follows covers only the members that are marked as within it. On 16 measured thresholds of dissociative ionisation (of halomethanes, three hydrides and three carbonyls), ωB97M-V is off by a mean of 0.25 eV (2.1%), which passes the limit of 3% that was set beforehand, as do its trends."], "members": [{"member": "e⁻ + IrF3Cl → IrF3⁺ + Cl + 2 e⁻", "note": "The methods disagree on the spin of IrF3⁺: the quartet is lower in PBE0-D3(BJ) and r²SCAN-D4, by up to 0.18 eV. The relaxed IrF3⁺ is taken as the doublet in every method. The spin–orbit shift, which is only rough for a transition metal's ions, is 0.45 eV for this value.", "ωB97M-V": 13.62, "PBE0-D3(BJ)": 13.75, "r²SCAN-D4": 13.98, "B2GP-PLYP-D3(BJ)": 13.63, "CCSD(T)": 13.66}, {"member": "e⁻ + IrF2Cl2 → IrF2Cl⁺ + Cl + 2 e⁻", "note": "The doublet of IrF2Cl⁺ lies too close to its quartet to be sure of its spin.", "ωB97M-V": 12.91, "PBE0-D3(BJ)": 12.97, "r²SCAN-D4": 13.09, "B2GP-PLYP-D3(BJ)": 12.86, "CCSD(T)": 12.92}, {"member": "e⁻ + IrFCl3 → IrFCl2⁺ + Cl + 2 e⁻", "note": "The methods disagree on the spin of IrFCl2⁺: the quartet is lower in r²SCAN-D4, by up to 0.03 eV. The relaxed IrFCl2⁺ is taken as the doublet in every method.", "ωB97M-V": 12.2, "PBE0-D3(BJ)": 12.28, "r²SCAN-D4": 12.4, "B2GP-PLYP-D3(BJ)": 12.09, "CCSD(T)": 12.15}, {"member": "e⁻ + IrCl4 → IrCl3⁺ + Cl + 2 e⁻", "note": "The quartet of IrCl3⁺ lies too close to its doublet to be sure of its spin.", "ωB97M-V": 11.67, "PBE0-D3(BJ)": 11.73, "r²SCAN-D4": 11.82, "B2GP-PLYP-D3(BJ)": 11.52, "CCSD(T)": 11.59}], "agreement": {"margin": 0.05, "all methods": {"on_each_member's_sign": {"agree": 4, "disagree": 0}, "on_each_pair's_order": {"agree": 6, "disagree": 0}}, "PBE0-D3(BJ) against ωB97M-V": {"on_each_member's_sign": {"agree": 4, "disagree": 0}, "on_each_pair's_order": {"agree": 6, "disagree": 0}, "mean_difference": 0.0825, "mean_absolute_difference_as_percent_of_the_mean_size": 0.7, "mean_absolute_difference_in_changes_between_members_as_percent_of_their_mean_size": 3.5}, "r²SCAN-D4 against ωB97M-V": {"on_each_member's_sign": {"agree": 4, "disagree": 0}, "on_each_pair's_order": {"agree": 6, "disagree": 0}, "mean_difference": 0.223, "mean_absolute_difference_as_percent_of_the_mean_size": 1.8, "mean_absolute_difference_in_changes_between_members_as_percent_of_their_mean_size": 9.9}, "B2GP-PLYP-D3(BJ) against ωB97M-V": {"on_each_member's_sign": {"agree": 4, "disagree": 0}, "on_each_pair's_order": {"agree": 6, "disagree": 0}, "mean_difference": -0.075, "mean_absolute_difference_as_percent_of_the_mean_size": 0.6, "mean_absolute_difference_in_changes_between_members_as_percent_of_their_mean_size": 8.2}, "CCSD(T) against ωB97M-V": {"on_each_member's_sign": {"agree": 4, "disagree": 0}, "on_each_pair's_order": {"agree": 6, "disagree": 0}, "mean_difference": -0.02, "mean_absolute_difference_as_percent_of_the_mean_size": 0.4, "mean_absolute_difference_in_changes_between_members_as_percent_of_their_mean_size": 6.4}}}, {"quantity": "the threshold at 0 K of dissociative attachment, with the electron on what remains, in eV", "methods_and_checks": ["A threshold is the least energy that an electron has to bring for the parts at rest, with no barrier or resonance calculated, and a negative one means that the step gives out energy. Single points in PySCF, in a triple-zeta basis with diffuse functions (quadruple zeta for CCSD(T)), on ωB97X-D3(BJ) structures, with a shared spin–orbit shift and, unless the value is vertical, zero-point energy. A member may never have been made. Each ion has the lowest form that any start reached. Other isomers weren't searched for, and may lie lower. Thresholds of attachment aren't checked against measurements."], "members": [{"member": "e⁻ + IrF3Cl → IrF3⁻ + Cl", "note": "The doublet of IrF3⁻ lies too close to its quartet to be sure of its spin.", "ωB97M-V": -0.17, "PBE0-D3(BJ)": 0.18, "r²SCAN-D4": 0.58, "B2GP-PLYP-D3(BJ)": -0.06, "CCSD(T)": -0.18}, {"member": "e⁻ + IrF2Cl2 → IrF2Cl⁻ + Cl", "note": "The methods disagree on the spin of IrF2Cl⁻: the quartet is lower in r²SCAN-D4, by up to 0.10 eV. The relaxed IrF2Cl⁻ is taken as the doublet in every method.", "ωB97M-V": -0.79, "PBE0-D3(BJ)": -0.31, "r²SCAN-D4": 0.2, "B2GP-PLYP-D3(BJ)": -0.57, "CCSD(T)": -0.7}, {"member": "e⁻ + IrFCl3 → IrFCl2⁻ + Cl", "ωB97M-V": -1.14, "PBE0-D3(BJ)": -0.63, "r²SCAN-D4": -0.15, "B2GP-PLYP-D3(BJ)": -0.84, "CCSD(T)": -1.0}, {"member": "e⁻ + IrCl4 → IrCl3⁻ + Cl", "note": "The quartet of IrCl3⁻ lies too close to its doublet to be sure of its spin.", "ωB97M-V": -1.47, "PBE0-D3(BJ)": -0.92, "r²SCAN-D4": -0.47, "B2GP-PLYP-D3(BJ)": -1.11, "CCSD(T)": -1.29}], "agreement": {"margin": 0.05, "all methods": {"on_each_member's_sign": {"agree": 2, "disagree": 2}, "on_each_pair's_order": {"agree": 6, "disagree": 0}}, "PBE0-D3(BJ) against ωB97M-V": {"on_each_member's_sign": {"agree": 3, "disagree": 1}, "on_each_pair's_order": {"agree": 6, "disagree": 0}, "mean_difference": 0.472, "mean_absolute_difference_as_percent_of_the_mean_size": 52.9, "mean_absolute_difference_in_changes_between_members_as_percent_of_their_mean_size": 14.8}, "r²SCAN-D4 against ωB97M-V": {"on_each_member's_sign": {"agree": 2, "disagree": 2}, "on_each_pair's_order": {"agree": 6, "disagree": 0}, "mean_difference": 0.932, "mean_absolute_difference_as_percent_of_the_mean_size": 104.5, "mean_absolute_difference_in_changes_between_members_as_percent_of_their_mean_size": 17.6}, "B2GP-PLYP-D3(BJ) against ωB97M-V": {"on_each_member's_sign": {"agree": 4, "disagree": 0}, "on_each_pair's_order": {"agree": 6, "disagree": 0}, "mean_difference": 0.247, "mean_absolute_difference_as_percent_of_the_mean_size": 27.7, "mean_absolute_difference_in_changes_between_members_as_percent_of_their_mean_size": 19.5}, "CCSD(T) against ωB97M-V": {"on_each_member's_sign": {"agree": 4, "disagree": 0}, "on_each_pair's_order": {"agree": 6, "disagree": 0}, "mean_difference": 0.1, "mean_absolute_difference_as_percent_of_the_mean_size": 11.8, "mean_absolute_difference_in_changes_between_members_as_percent_of_their_mean_size": 14.6}}}]}